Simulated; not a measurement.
{"material": "Si₀.₇₅Ge₀.₂₅/Si on Si(001)", "family": "junctions of silicon, germanium and tin", "design": {"substrate": "Si", "face": "001", "first": "Si0.75Ge0.25", "second": "Si"}, "junction": "Si₀.₇₅Ge₀.₂₅/Si on Si(001)", "substrate": "Si", "face": "001", "method": "VASP. Each layer is strained to the substrate's lattice and relaxed in r²SCAN+rVV10. Its band edges are HSE06's, plus the shift that spin–orbit coupling gives the valence edge in r²SCAN. A superlattice of the two, relaxed in r²SCAN, lines them up. An alloy's conduction edge is the centre of its lowest unfolded valley. Its valence edge comes from the centre of its cell's three top levels, split again by the standard three-band formula, with its parents' calculated splitting under this strain and the cell's own strength of spin–orbit coupling.", "check_against_measurements": {"summary": "Against 19 measured junctions on (001), the barrier for holes missed by 0.10 eV on average, which passed narrowly. Most were measured by only one laboratory each, 17 have pure silicon as one side, and only three differ in tin, by up to 10%. The four barriers for electrons all join silicon to alloys with at most 35% germanium, so those in germanium-rich or tin alloys are unchecked, as are junctions of germanium with its tin alloys, the (110) face and the gaps.", "properties": {"barrier for holes": {"bar": "met", "least_change_taken_as_resolved": "0.2 eV"}, "barrier for electrons": {"bar": "missed, with only four measured junctions against the six needed, though those were 0.05 eV off on average", "least_change_taken_as_resolved": "0.2 eV"}}}, "limits": "The atoms are at rest and the interfaces abrupt. Each layer is taken as coherent and uniform, whether or not it could be grown so. This method's gaps are mostly too small, by up to about 0.3 eV in cubic III–V compounds, 0.5 in cubic II–VI ones and 0.9 in ZnO, so it can close a narrow gap that is really open. Against the centre of the top levels in cells of 256 atoms, in r²SCAN without spin–orbit coupling, an alloy's valence edge was mostly within 0.04 eV, but up to 0.12 too low in alloys of very unlike anions, whose highest, partly localised level lay up to 0.18 above it. The small cell also mixes the valleys, so the conduction edge can lie 0.3 eV above the cell's lowest level, and is then uncertain by about 0.1.", "definition": "A barrier is the step in energy that a carrier meets in passing from the first layer into the second, as the mean of the superlattice's two interfaces. For electrons it is the second layer's conduction edge less the first's, and for holes the first layer's valence edge less the second's.", "barriers_eV": {"HSE06": {"electrons": -0.077, "holes": 0.241}, "HSE06 with spin–orbit coupling": {"electrons": -0.077, "holes": 0.264}}, "alignment_as_calculated": "of type II, with electrons in the second layer and holes in the first, whose edges lie 0.86 eV apart, though its smaller barrier is near enough to zero for the method's error to change the type", "first_layer": {"material": "Si0.75Ge0.25", "cell": "one special quasirandom structure of 32 atoms", "unstrained_a_by_Vegards_law_A": 5.486, "mean_strain_in_plane_percent": -0.98, "strain_along_growth_axis_percent": 0.56, "mean_tensile_stress_in_plane_GPa": -1.6, "mean_bond_lengths_A": {"Ge–Ge": 2.42, "Si–Ge": 2.38, "Si–Si": 2.348}, "band_gap_eV": {"HSE06": 0.975, "HSE06 with spin–orbit coupling": 0.935}, "HSE06_valleys_above_conduction_edge_eV": {"Δ": [0.0, 0.0, 0.12], "X": [0.1, 0.12, 0.21], "L": [0.86, 0.87, 0.86, 0.87], "Γ": [2.13]}, "splitting_of_top_two_valence_bands_from_its_parents_under_this_strain_eV": 0.054, "small_cells_own_highest_level_above_the_valence_edge_eV": -0.001, "structure_before_relaxing": {"cell_A": [[7.682, 0.0, 0.0], [0.0, 7.682, 0.0], [0.0, 0.0, 11.074]], "symbols": ["Si", "Si", "Si", "Ge", "Ge", "Si", "Si", "Si", "Si", "Si", "Si", "Si", "Ge", "Si", "Ge", "Si", "Si", "Si", "Si", "Si", "Ge", "Si", "Si", "Si", "Si", "Ge", "Ge", "Si", "Si", "Ge", "Si", "Si"], "positions_A": [[0.0, 0.0, 0.692], [1.92, 0.0, 2.076], [1.92, 1.92, 3.461], [0.0, 1.92, 4.845], [0.0, 0.0, 6.229], [1.92, 0.0, 7.614], [1.92, 1.92, 8.998], [0.0, 1.92, 10.382], [0.0, 3.841, 0.692], [1.92, 3.841, 2.076], [1.92, 5.762, 3.461], [0.0, 5.762, 4.845], [0.0, 3.841, 6.229], [1.92, 3.841, 7.614], [1.92, 5.762, 8.998], [0.0, 5.762, 10.382], [3.841, 0.0, 0.692], [5.762, 0.0, 2.076], [5.762, 1.92, 3.461], [3.841, 1.92, 4.845], [3.841, 0.0, 6.229], [5.762, 0.0, 7.614], [5.762, 1.92, 8.998], [3.841, 1.92, 10.382], [3.841, 3.841, 0.692], [5.762, 3.841, 2.076], [5.762, 5.762, 3.461], [3.841, 5.762, 4.845], [3.841, 3.841, 6.229], [5.762, 3.841, 7.614], [5.762, 5.762, 8.998], [3.841, 5.762, 10.382]]}, "structure_after_relaxing": {"cell_A": [[7.682, 0.0, 0.0], [0.0, 7.682, 0.0], [0.0, 0.0, 11.033]], "symbols": ["Si", "Si", "Si", "Ge", "Ge", "Si", "Si", "Si", "Si", "Si", "Si", "Si", "Ge", "Si", "Ge", "Si", "Si", "Si", "Si", "Si", "Ge", "Si", "Si", "Si", "Si", "Ge", "Ge", "Si", "Si", "Ge", "Si", "Si"], "positions_A": [[0.004, 0.008, 0.696], [1.928, -0.003, 2.059], [1.948, 1.92, 3.406], [0.002, 1.912, 4.779], [0.003, -0.018, 6.235], [1.925, 0.024, 7.614], [1.925, 1.92, 8.973], [0.011, 1.918, 10.343], [0.024, 3.835, 0.669], [1.924, 3.845, 2.053], [1.925, 5.763, 3.429], [0.031, 5.769, 4.81], [0.024, 3.858, 6.206], [1.948, 3.817, 7.593], [1.928, 5.762, 8.978], [-0.015, 5.765, 10.369], [3.837, 0.003, 0.69], [5.754, 0.023, 2.045], [5.732, 1.9, 3.431], [3.836, 1.936, 4.802], [3.838, 0.006, 6.212], [5.757, -0.003, 7.631], [5.759, 1.901, 8.999], [3.832, 1.914, 10.348], [3.818, 3.839, 0.665], [5.759, 3.816, 2.037], [5.758, 5.783, 3.456], [3.81, 5.745, 4.829], [3.817, 3.833, 6.185], [5.732, 3.844, 7.61], [5.755, 5.782, 9.005], [3.857, 5.769, 10.373]]}}, "second_layer": {"material": "Si", "cell": "four atoms", "unstrained_a_by_Vegards_law_A": 5.432, "mean_strain_in_plane_percent": 0.0, "strain_along_growth_axis_percent": 0.0, "mean_tensile_stress_in_plane_GPa": 0.0, "mean_bond_lengths_A": {"Si–Si": 2.352}, "band_gap_eV": {"HSE06": 1.138, "HSE06 with spin–orbit coupling": 1.123}, "HSE06_valleys_above_conduction_edge_eV": {"Δ": [-0.0, -0.0, 0.0], "X": [0.15, 0.15, 0.15], "L": [1.1, 1.1, 1.1, 1.1], "Γ": [2.18]}, "r2SCAN_splitting_of_top_two_valence_bands_eV": 0.0, "structure_before_relaxing": {"cell_A": [[3.841, 0.0, 0.0], [0.0, 3.841, 0.0], [0.0, 0.0, 5.432]], "symbols": ["Si", "Si", "Si", "Si"], "positions_A": [[0.0, 0.0, 0.679], [1.92, 0.0, 2.037], [1.92, 1.92, 3.395], [0.0, 1.92, 4.753]]}, "structure_after_relaxing": {"cell_A": [[3.841, 0.0, 0.0], [0.0, 3.841, 0.0], [0.0, 0.0, 5.432]], "symbols": ["Si", "Si", "Si", "Si"], "positions_A": [[0.0, 0.0, 0.679], [1.92, 0.0, 2.037], [1.92, 1.92, 3.395], [0.0, 1.92, 4.753]]}}, "superlattice_before_relaxing": {"cell_A": [[7.682, 0.0, 0.0], [0.0, 7.682, 0.0], [0.0, 0.0, 32.846]], "symbols": ["Si", "Si", "Si", "Ge", "Ge", "Si", "Si", "Si", "Si", "Si", "Si", "Si", "Ge", "Si", "Ge", "Si", "Si", "Si", "Si", "Si", "Ge", "Si", "Si", "Si", "Si", "Ge", "Ge", "Si", "Si", "Ge", "Si", "Si", "Si", "Si", "Si", "Ge", "Si", "Si", "Si", "Si", "Si", "Si", "Si", "Si", "Si", "Ge", "Ge", "Si", "Si", "Si", "Si", "Si", "Si", "Si", "Si", "Si", "Si", "Si", "Si", "Si", "Si", "Si", "Si", "Si", "Si", "Si", "Si", "Si", "Si", "Si", "Si", "Si", "Si", "Si", "Si", "Si", "Si", "Si", "Si", "Si", "Si", "Si", "Si", "Si", "Si", "Si", "Si", "Si", "Si", "Si", "Si", "Si", "Si", "Si", "Si", "Si"], "positions_A": [[0.004, 0.008, 0.696], [1.928, 7.679, 2.059], [1.948, 1.92, 3.406], [0.002, 1.912, 4.779], [0.003, 7.664, 6.235], [1.925, 0.024, 7.614], [1.925, 1.92, 8.973], [0.011, 1.918, 10.343], [0.024, 3.835, 0.669], [1.924, 3.845, 2.053], [1.925, 5.763, 3.429], [0.031, 5.769, 4.81], [0.024, 3.858, 6.206], [1.948, 3.817, 7.593], [1.928, 5.762, 8.978], [7.667, 5.765, 10.369], [3.837, 0.003, 0.69], [5.754, 0.023, 2.045], [5.732, 1.9, 3.431], [3.836, 1.936, 4.802], [3.838, 0.006, 6.212], [5.757, 7.679, 7.631], [5.759, 1.901, 8.999], [3.832, 1.914, 10.348], [3.818, 3.839, 0.665], [5.759, 3.816, 2.037], [5.758, 5.783, 3.456], [3.81, 5.745, 4.829], [3.817, 3.833, 6.185], [5.732, 3.844, 7.61], [5.755, 5.782, 9.005], [3.857, 5.769, 10.373], [0.004, 0.008, 11.729], [1.928, 7.679, 13.092], [1.948, 1.92, 14.44], [0.002, 1.912, 15.812], [0.024, 3.835, 11.703], [1.924, 3.845, 13.086], [1.925, 5.763, 14.462], [0.031, 5.769, 15.843], [3.837, 0.003, 11.723], [5.754, 0.023, 13.078], [5.732, 1.9, 14.464], [3.836, 1.936, 15.835], [3.818, 3.839, 11.698], [5.759, 3.816, 13.07], [5.758, 5.783, 14.489], [3.81, 5.745, 15.862], [0.0, 0.0, 17.229], [1.92, 0.0, 18.587], [1.92, 1.92, 19.945], [0.0, 1.92, 21.303], [0.0, 0.0, 22.661], [1.92, 0.0, 24.019], [1.92, 1.92, 25.377], [0.0, 1.92, 26.735], [0.0, 0.0, 28.093], [1.92, 0.0, 29.451], [1.92, 1.92, 30.809], [0.0, 1.92, 32.167], [0.0, 3.841, 17.229], [1.92, 3.841, 18.587], [1.92, 5.762, 19.945], [0.0, 5.762, 21.303], [0.0, 3.841, 22.661], [1.92, 3.841, 24.019], [1.92, 5.762, 25.377], [0.0, 5.762, 26.735], [0.0, 3.841, 28.093], [1.92, 3.841, 29.451], [1.92, 5.762, 30.809], [0.0, 5.762, 32.167], [3.841, 0.0, 17.229], [5.762, 0.0, 18.587], [5.762, 1.92, 19.945], [3.841, 1.92, 21.303], [3.841, 0.0, 22.661], [5.762, 0.0, 24.019], [5.762, 1.92, 25.377], [3.841, 1.92, 26.735], [3.841, 0.0, 28.093], [5.762, 0.0, 29.451], [5.762, 1.92, 30.809], [3.841, 1.92, 32.167], [3.841, 3.841, 17.229], [5.762, 3.841, 18.587], [5.762, 5.762, 19.945], [3.841, 5.762, 21.303], [3.841, 3.841, 22.661], [5.762, 3.841, 24.019], [5.762, 5.762, 25.377], [3.841, 5.762, 26.735], [3.841, 3.841, 28.093], [5.762, 3.841, 29.451], [5.762, 5.762, 30.809], [3.841, 5.762, 32.167]]}, "superlattice_after_relaxing": {"cell_A": [[7.682, 0.0, 0.0], [0.0, 7.682, 0.0], [0.0, 0.0, 32.846]], "symbols": ["Si", "Si", "Si", "Ge", "Ge", "Si", "Si", "Si", "Si", "Si", "Si", "Si", "Ge", "Si", "Ge", "Si", "Si", "Si", "Si", "Si", "Ge", "Si", "Si", "Si", "Si", "Ge", "Ge", "Si", "Si", "Ge", "Si", "Si", "Si", "Si", "Si", "Ge", "Si", "Si", "Si", "Si", "Si", "Si", "Si", "Si", "Si", "Ge", "Ge", "Si", "Si", "Si", "Si", "Si", "Si", "Si", "Si", "Si", "Si", "Si", "Si", "Si", "Si", "Si", "Si", "Si", "Si", "Si", "Si", "Si", "Si", "Si", "Si", "Si", "Si", "Si", "Si", "Si", "Si", "Si", "Si", "Si", "Si", "Si", "Si", "Si", "Si", "Si", "Si", "Si", "Si", "Si", "Si", "Si", "Si", "Si", "Si", "Si"], "positions_A": [[0.003, 0.004, 0.697], [1.931, 7.678, 2.054], [1.95, 1.919, 3.403], [0.001, 1.912, 4.773], [0.003, 7.665, 6.237], [1.926, 0.025, 7.618], [1.925, 1.921, 8.978], [0.011, 1.918, 10.348], [0.03, 3.839, 0.668], [1.925, 3.846, 2.053], [1.926, 5.764, 3.428], [0.031, 5.77, 4.809], [0.025, 3.858, 6.206], [1.949, 3.816, 7.596], [1.928, 5.761, 8.984], [7.667, 5.765, 10.375], [3.837, -0.002, 0.678], [5.75, 0.017, 2.039], [5.73, 1.9, 3.421], [3.837, 1.936, 4.8], [3.838, 0.007, 6.214], [5.756, 7.68, 7.637], [5.758, 1.901, 9.006], [3.831, 1.914, 10.356], [3.811, 3.844, 0.657], [5.757, 3.822, 2.028], [5.756, 5.783, 3.456], [3.809, 5.745, 4.83], [3.817, 3.833, 6.186], [5.731, 3.844, 7.615], [5.754, 5.782, 9.013], [3.857, 5.769, 10.383], [0.005, 0.008, 11.733], [1.924, 7.679, 13.103], [1.945, 1.922, 14.451], [0.006, 1.916, 15.844], [0.024, 3.834, 11.71], [1.924, 3.845, 13.094], [1.92, 5.761, 14.473], [0.03, 5.765, 15.866], [3.836, 0.005, 11.734], [5.758, 0.025, 13.083], [5.737, 1.896, 14.479], [3.834, 1.917, 15.845], [3.818, 3.838, 11.707], [5.76, 3.814, 13.082], [5.763, 5.787, 14.495], [3.812, 5.764, 15.864], [0.011, -0.02, 17.238], [1.925, 0.001, 18.591], [1.921, 1.922, 19.944], [-0.002, 1.921, 21.296], [-0.001, -0.0, 22.654], [1.92, 0.0, 24.014], [1.921, 1.92, 25.374], [-0.001, 1.921, 26.731], [-0.002, 0.0, 28.087], [1.919, -0.001, 29.439], [1.919, 1.915, 30.797], [0.009, 1.915, 32.166], [0.006, 3.86, 17.229], [1.924, 3.839, 18.582], [1.924, 5.759, 19.942], [-0.001, 5.76, 21.295], [-0.001, 3.841, 22.656], [1.92, 3.841, 24.014], [1.921, 5.761, 25.373], [-0.001, 5.761, 26.731], [-0.001, 3.841, 28.091], [1.919, 3.842, 29.449], [1.917, 5.768, 30.803], [0.004, 5.768, 32.172], [3.831, 0.002, 17.217], [5.757, -0.004, 18.571], [5.761, 1.92, 19.93], [3.844, 1.921, 21.297], [3.842, 0.001, 22.657], [5.762, -0.0, 24.015], [5.761, 1.921, 25.373], [3.842, 1.921, 26.732], [3.843, -0.0, 28.089], [5.762, 0.001, 29.452], [5.763, 1.92, 30.814], [3.831, 1.917, 32.161], [3.836, 3.838, 17.21], [5.759, 3.844, 18.571], [5.758, 5.761, 19.937], [3.842, 5.761, 21.301], [3.842, 3.84, 22.657], [5.762, 3.841, 24.015], [5.761, 5.761, 25.373], [3.842, 5.761, 26.732], [3.842, 3.841, 28.093], [5.763, 3.841, 29.453], [5.764, 5.762, 30.812], [3.836, 5.766, 32.158]]}, "run_times": ["r²SCAN+rVV10 relaxation of a strained layer in VASP, 2 runs (4 to 32 atoms): 43 to 1,002 s each on 16 vCPUs (AMD EPYC, Intel Xeon).", "r²SCAN and HSE06 levels of a strained layer in VASP, 2 runs (4 to 32 atoms): 32 to 1,385 s each on 16 vCPUs (AMD EPYC, Intel Xeon).", "r²SCAN levels of a strained layer, without and with spin–orbit coupling, in VASP, 2 runs (4 to 32 atoms): 29 to 451 s each on 16 vCPUs (Intel Xeon).", "r²SCAN relaxation of the superlattice in VASP (96 atoms): 316 s on 60 vCPUs (AMD EPYC)."]}